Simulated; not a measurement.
{"material": "amorphous Bi₆₃Ti₂₄Ge₁₃ oxide", "family": "optical oxide films and glasses", "design": {"base": "Bi", "second": "Ge", "second_percent": 13, "third": "Ti", "third_percent": 24, "fourth": null, "fourth_percent": 0}, "nominal_atomic_percent": {"Bi": 23.46, "Ge": 4.84, "O": 62.76, "Ti": 8.94}, "method": "One cell of this glass, which learned potentials quenched from the melt and DFT then relaxed. One cell's values scatter about the glass's. Springs kept the hot anions from pairing. So fast a quench leaves more disorder than a real glass has, and the composition may really crystallise or unmix. VASP then calculated the cells in r²SCAN+rVV10 at one k-point, without spin. A cell counts as relaxed if no force is over 0.15 eV/Å. A learned potential proposes how the ions follow a strain or a field, and directions in which it slides are pinned. That can leave one cell's modulus a fifth too high. The moduli are Voigt's averages, an upper bound. Neighbours are counted within 1.32 times the cation's usual distance to its three nearest anions, and their means are over the cations. The mean bond length averages each kind of bond's median. The formation energy is from the elements' crystals and molecules, whose runs had their own cutoff and k-meshes, with no correction. The electrons' responses are plain r²SCAN's. ε∞ and the Born charges are from our DFT code, by perturbation theory on a 3×3×3 mesh, and the ions' part of κ from its r²SCAN+rVV10 forces at one k-point. For the charges and the ions' part, our DFT code first relaxed each cell's atoms and volume again, in r²SCAN+rVV10. ε∞, the other values and any relaxed structure shown are of the cells as VASP had relaxed them. The spectrum is VASP's, of independent electrons on a 2×2×2 mesh, with the empty bands raised by HSE06's shift. Tauc's line is fitted where α is 30,000 to 200,000 per cm, and no gap is given where it ends well below the cells' lowest transitions. The index is at 633 nm, from our DFT code's ε∞, with that spectrum's dispersion.", "check_against_measurements": {"summary": "Against measurements on dense films and bulk glasses of oxides and oxynitrides, this method's mean error, and its root-mean-square error in a change, were: density 1% low and 5% (45 cases); Young's modulus 18% low and 21% (29 cases); index 1% high and 3% (34 cases); dielectric constant κ 3% low and 37% (76 cases); Tauc gap 13% low and 23% (31 cases, and 1 with no value). Over amorphous materials of all sorts, they were 1% high and 2% for 50 bond lengths, and 1% high and 13% for 53 coordination numbers. No formation energy or thermal conductivity was compared. Those cases had ε∞, the Born charges and the forces from VASP, so the index and κ with our DFT code's haven't been compared with measurements.", "properties": {"density": {"bar": "met", "least_change_taken_as_resolved": "12%"}, "Young's modulus": {"bar": "missed, with an error in a change of 21% (23% among films), against a bar of 11% and 64% for predicting no change", "least_change_taken_as_resolved": "26%"}, "refractive index": {"bar": "missed, with an error in a change of 4.1% among films, against a bar of 3.5% and 19% for predicting no change", "least_change_taken_as_resolved": "7%"}, "dielectric constant κ": {"bar": "missed, with an error in a change of 37% (45% among films), against a bar of 15% and 90% for predicting no change", "least_change_taken_as_resolved": "57%"}, "Tauc gap": {"bar": "missed, with an error in a change of 23%, against a bar of 9% and 39% for predicting no change", "least_change_taken_as_resolved": "26%"}, "mean bond length": {"bar": "missed, with an error in a change of 2.7% among films, against a bar of 2% and 22% for predicting no change", "least_change_taken_as_resolved": "4%"}, "mean coordination number": {"bar": "missed, with an error in a change of 13% (15% among films), against a bar of 10% and 69% for predicting no change", "least_change_taken_as_resolved": "17%"}}}, "atoms_in_the_cell": {"Bi": 24, "Ge": 5, "O": 64, "Ti": 9}, "density_g_per_cm3": 7.335, "youngs_modulus_gpa": 59.355, "mean_coordination": 5.316, "mean_bond_length_angstrom": 2.165, "formation_energy_ev_per_atom": -1.922, "static_dielectric_constant": 27.259, "refractive_index": 2.355, "tauc_gap_ev": 3.575, "bulk_modulus_gpa": 48.454, "shear_modulus_gpa": 22.902, "electronic_dielectric_constant": 5.189, "hse06_gap_between_levels_at_gamma_ev": 3.599, "failures": [], "structure_from_the_learned_potential": {"cubic_cell_side_angstrom": 11.656, "positions_angstrom": {"Bi": [[5.161, 10.769, 2.842], [9.436, 10.785, 1.92], [11.403, 4.944, 0.21], [6.388, 7.219, 8.198], [10.062, 6.812, 8.406], [4.143, 5.078, 5.804], [1.999, 10.622, 0.399], [11.209, 1.153, 10.96], [1.289, 11.527, 3.727], [6.019, 7.542, 3.952], [7.816, 4.844, 5.916], [6.722, 9.143, 0.14], [3.192, 6.85, 1.997], [10.907, 6.177, 4.529], [1.518, 7.5, 10.345], [8.256, 2.696, 0.108], [4.884, 1.085, 11.204], [11.044, 9.41, 6.683], [10.153, 3.322, 8.313], [3.136, 8.986, 5.968], [3.875, 1.357, 6.073], [4.773, 3.321, 2.561], [7.397, 0.342, 8.916], [2.601, 2.995, 9.292]], "Ge": [[0.005, 8.327, 2.335], [7.229, 2.155, 4.085], [0.473, 1.083, 6.97], [10.219, 9.418, 10.412], [7.647, 5.731, 10.976]], "O": [[3.304, 0.817, 8.076], [4.205, 3.451, 7.758], [9.948, 8.506, 1.822], [9.719, 0.978, 0.825], [6.359, 11.195, 10.538], [0.407, 2.346, 8.32], [7.678, 7.27, 10.135], [8.8, 1.469, 9.954], [1.577, 4.871, 5.662], [10.065, 0.717, 3.627], [8.769, 9.846, 11.341], [6.057, 1.895, 9.277], [10.453, 3.776, 10.356], [1.45, 3.515, 11.552], [5.848, 1.304, 3.409], [3.153, 11.209, 5.126], [4.274, 11.036, 0.962], [3.644, 7.003, 11.386], [6.436, 3.626, 4.663], [3.539, 9.735, 7.849], [10.949, 3.349, 1.511], [7.556, 4.202, 10.109], [11.171, 5.106, 7.498], [11.636, 10.211, 2.414], [6.932, 3.658, 7.407], [3.865, 4.894, 1.177], [9.007, 5.607, 0.489], [4.708, 8.429, 2.396], [8.507, 2.761, 3.011], [3.339, 2.073, 1.618], [6.994, 10.439, 1.853], [7.504, 7.672, 1.606], [5.106, 8.83, 5.36], [0.937, 0.969, 0.944], [9.896, 9.384, 8.658], [0.316, 8.089, 4.086], [8.107, 6.121, 7.735], [10.111, 7.514, 6.384], [6.136, 6.169, 6.074], [2.455, 0.263, 10.411], [10.326, 1.285, 6.871], [1.334, 8.164, 1.159], [1.665, 4.206, 2.776], [0.868, 11.285, 7.946], [4.413, 3.701, 10.431], [7.949, 1.192, 5.356], [9.321, 10.321, 5.793], [10.984, 7.886, 10.727], [4.465, 6.073, 3.827], [8.828, 6.365, 3.743], [2.113, 9.462, 10.145], [3.081, 6.723, 6.771], [0.806, 1.928, 3.31], [11.322, 10.647, 11.027], [0.088, 11.552, 5.454], [2.014, 5.05, 8.854], [11.091, 6.405, 2.282], [10.96, 3.595, 4.416], [6.291, 2.136, 0.734], [0.776, 7.45, 8.08], [3.375, 3.032, 4.384], [6.208, 5.668, 0.319], [1.721, 1.933, 5.992], [5.431, 5.653, 9.182]], "Ti": [[1.624, 2.662, 1.513], [9.623, 0.366, 5.391], [10.406, 2.551, 3.085], [1.494, 3.466, 4.412], [2.504, 10.966, 8.771], [9.036, 6.866, 1.991], [4.588, 5.399, 11.204], [5.794, 3.699, 8.773], [1.425, 5.852, 7.394]]}}, "structure_relaxed_by_dft": {"cubic_cell_side_angstrom": 11.565, "positions_angstrom": {"Bi": [[5.036, 10.694, 2.841], [9.317, 10.699, 1.864], [11.298, 4.929, 0.21], [6.272, 7.206, 8.104], [9.995, 6.746, 8.359], [4.147, 5.027, 5.717], [2.009, 10.533, 0.444], [11.253, 1.148, 10.842], [1.254, 11.441, 3.67], [6.035, 7.519, 3.863], [7.808, 4.874, 5.831], [6.56, 9.074, 0.164], [3.158, 6.731, 2.001], [10.892, 6.102, 4.504], [1.569, 7.463, 10.307], [8.279, 2.681, 0.083], [4.853, 1.078, 11.054], [10.96, 9.333, 6.651], [9.953, 3.246, 8.282], [3.107, 8.911, 5.887], [3.884, 1.384, 6.03], [4.861, 3.283, 2.406], [7.414, 0.292, 8.778], [2.554, 2.97, 9.19]], "Ge": [[11.55, 8.239, 2.277], [7.169, 2.175, 4.093], [0.446, 1.085, 6.952], [10.119, 9.309, 10.366], [7.548, 5.684, 10.872]], "O": [[3.311, 0.849, 8.088], [4.182, 3.445, 7.622], [9.791, 8.413, 1.898], [9.612, 0.976, 0.719], [6.393, 11.111, 10.457], [0.342, 2.298, 8.349], [7.527, 7.26, 10.093], [8.84, 1.508, 9.724], [1.607, 4.908, 5.61], [9.972, 0.719, 3.599], [8.67, 9.748, 11.296], [6.059, 1.855, 9.15], [10.299, 3.642, 10.371], [1.4, 3.388, 11.442], [5.784, 1.308, 3.441], [3.088, 11.169, 5.057], [4.301, 10.877, 0.844], [3.648, 6.956, 11.306], [6.382, 3.683, 4.599], [3.522, 9.694, 7.765], [10.832, 3.352, 1.542], [7.509, 4.185, 9.941], [11.159, 5.054, 7.493], [11.53, 10.104, 2.341], [6.914, 3.614, 7.3], [3.735, 4.773, 1.08], [8.93, 5.523, 0.46], [4.629, 8.39, 2.356], [8.426, 2.762, 2.978], [3.333, 1.992, 1.639], [6.92, 10.288, 1.944], [7.373, 7.529, 1.597], [5.092, 8.872, 5.244], [0.896, 0.947, 1.072], [9.78, 9.305, 8.599], [0.429, 7.997, 4.004], [8.015, 6.104, 7.702], [10.046, 7.416, 6.296], [6.104, 6.193, 5.998], [2.275, 0.36, 10.361], [10.195, 1.287, 6.865], [1.298, 8.082, 1.055], [1.648, 4.205, 2.773], [0.858, 11.174, 7.903], [4.403, 3.584, 10.317], [7.883, 1.245, 5.391], [9.206, 10.23, 5.738], [10.859, 7.751, 10.652], [4.513, 5.994, 3.692], [8.732, 6.238, 3.734], [2.267, 9.419, 10.107], [3.13, 6.721, 6.729], [0.794, 1.957, 3.349], [11.273, 10.51, 10.946], [0.062, 11.488, 5.439], [2.062, 5.127, 8.88], [10.993, 6.321, 2.223], [10.839, 3.597, 4.47], [6.193, 2.155, 0.757], [0.783, 7.465, 7.992], [3.369, 3.009, 4.386], [6.13, 5.484, 0.339], [1.707, 1.984, 6.037], [5.343, 5.605, 9.103]], "Ti": [[1.637, 2.641, 1.534], [9.531, 0.362, 5.358], [10.327, 2.564, 3.115], [1.528, 3.451, 4.423], [2.489, 10.901, 8.731], [8.92, 6.753, 1.996], [4.528, 5.315, 11.06], [5.789, 3.659, 8.665], [1.446, 5.858, 7.378]]}}, "run_times": ["r²SCAN response to a field in our DFT code, 8 runs (102 atoms): 34 to 42 s each on one H100.", "r²SCAN+rVV10 relaxation in our DFT code, 4 runs (102 atoms): 81 to 450 s each on 8 vCPUs (AMD EPYC, Intel Xeon).", "r²SCAN+rVV10 force constants in our DFT code, along moves proposed by the learned potential PET-MAD-S 1.6, 4 runs (102 atoms): 154 to 238 s each on 8 vCPUs (AMD EPYC, Intel Xeon)."]}